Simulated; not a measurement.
{"formula": "C2H6N6", "space_group": "P2_1/c", "property": "relaxed structure and formation energy", "method": {"name": "r²SCAN+rVV10", "program": "dft", "known_error": "On molecular and organic crystals with hydrogen in our tests, none with a Hubbard U, it put 14 formation energies 0.1 eV per atom below their measured enthalpies, and made volumes 5% too small, on average. Its competing phases and elements may have used any of our builds. Put on one zero, their energies agreed within 0.13 meV per atom in nine of ten, but about one magnetic run in fifty ended in another state."}, "notes": ["The hull is built from a list of measured and predicted phases of these elements, in the same method. Most of those were relaxed by a learned potential and then loosely by DFT, which in a few left the potential's cell as it was.", "The formation energy leaves out zero-point energy, which matters with so much hydrogen, and in our tests those of compounds rich in N–H bonds lay 0.06 to 0.19 eV per atom below their measured enthalpies.", "The cohesive energy is relative to free atoms, and not to free molecules.", "An organic compound can lie far above the hull and still keep, since its bonds change only over high barriers.", "The groups are judged by their atoms' distances, and leave out bonds to metals.", "A label such as C1 counts that element's sites, in the structure's order.", "The formation energy is relative to graphite, H₂ molecules and N₂ molecules.", "In a crystal of molecules, the gap in r²SCAN+rVV10 was typically 35 to 45% narrower than by G₀W₀ in our tests."], "caution": "Some of these results are doubtful; see the notes after them.", "structure": {"cell": {"a": 3.567, "b": 12.987, "c": 9.886, "beta": 95.29}, "sites": [["C", "4e", -0.0357, 0.0774, 0.1292], ["C", "4e", 0.3006, 0.7115, 0.238], ["H", "4e", 0.1142, 0.1356, 0.0755], ["H", "4e", 0.1725, 0.0094, 0.6361], ["H", "4e", 0.2042, 0.0614, 0.4065], ["H", "4e", 0.1476, 0.0117, 0.1528], ["H", "4e", 0.2806, 0.5519, 0.4364], ["H", "4e", 0.3735, 0.7375, 0.0232], ["N", "4e", 0.079, 0.5645, 0.1198], ["N", "4e", 0.1443, 0.6183, 0.2432], ["N", "4e", 0.385, 0.7259, 0.8442], ["N", "4e", 0.4002, 0.7411, 0.6257], ["N", "4e", 0.4544, 0.148, 0.8369], ["N", "4e", 0.4665, 0.1405, 0.708]], "relaxed_in": "r²SCAN+rVV10", "before_relaxation": {"source": "a measured one from the Crystallography Open Database", "space_group": "P2_1/c", "cell": {"a": 3.871, "b": 12.77, "c": 9.974, "beta": 93.4}, "sites": [["C", "4e", 0.001, 0.0796, 0.1321], ["C", "4e", 0.2665, 0.7132, 0.2347], ["H", "4e", 0.0673, 0.1353, 0.0711], ["H", "4e", 0.161, 0.0006, 0.6462], ["H", "4e", 0.17, 0.0514, 0.4019], ["H", "4e", 0.1926, 0.0298, 0.1458], ["H", "4e", 0.2034, 0.543, 0.407], ["H", "4e", 0.3509, 0.7292, 0.0405], ["N", "4e", 0.0634, 0.5627, 0.1222], ["N", "4e", 0.0781, 0.625, 0.2399], ["N", "4e", 0.3598, 0.7249, 0.8386], ["N", "4e", 0.3784, 0.7442, 0.6219], ["N", "4e", 0.4583, 0.1529, 0.8444], ["N", "4e", 0.4719, 0.1425, 0.7163]]}}, "values": {"formation_energy_eV_per_atom": 0.047, "energy_above_hull_meV_per_atom": 285, "cohesive_energy_eV_per_atom": 4.11, "band_gap_eV": 4.15, "gap_is_direct": false, "least_direct_gap_eV": 4.18, "density_g_per_cm3": 1.66, "volume_Å3_per_atom": 8.14, "magnetic_order": "none", "covalent_groups_of_non_metals_per_formula_unit": {"C2H6N6": 1}, "dimensions_of_bonding": 0, "is_polar": false, "nearest_neighbours_Å": {"H–N": 1.02, "C–H": 1.09, "N–N": 1.28, "C–N": 1.34}, "neighbours": {"C1": "3 H at 1.09 Å and 1 N at 1.45 Å", "C2": "3 N (2 at 1.34 and 1 at 1.35 Å)", "H1, H4 and H5": "1 C at 1.09 Å", "H2": "1 N at 1.02 Å, facing 1 N at 2.09 Å (N–H···N 164°)", "H3": "1 N at 1.02 Å, facing 1 N at 2.59 Å (N–H···N 159°)", "H6": "1 N at 1.05 Å, facing 1 N at 1.78 Å (N–H···N 168°)", "N1": "2 H at 1.02 Å (108° apart) and 1 N at 1.41 Å", "N2": "2 C at 1.34 and 1.45 Å and 1 N at 1.41 Å", "N3": "1 C at 1.34 Å and 1 N at 1.35 Å (C–N–N 105°)", "N4": "1 H at 1.05 Å, 1 C at 1.35 Å and 1 N at 1.35 Å (C–N–N 108°)", "N5 and N6": "2 N at 1.28 to 1.35 Å (107 to 112° apart)"}, "lowest_mixture_of_other_formulas": [{"formula": "C3H6N6", "space_group": "P2_1/c", "share_of_atoms": 0.714, "formation_energy_eV_per_atom": -0.23}, {"formula": "NH3", "space_group": "P2_13", "share_of_atoms": 0.191, "formation_energy_eV_per_atom": -0.365, "structure_is_from": "the Materials Project"}, {"formula": "N2", "space_group": "P4_2/mnm", "share_of_atoms": 0.095, "formation_energy_eV_per_atom": -0.047, "structure_is_from": "the Materials Project"}], "energy_above_that_mixture_meV_per_atom": 285}, "measured": ["Measured at 93 K: a = 3.871 Å, b = 12.770 Å, c = 9.974 Å and β = 93.40° (Inorganic Chemistry, 2012; COD 4329114). The relaxed volume is 7.3% smaller. In the measured cell, the relaxed fractional coordinates put every atom but H within 0.27 Å of its measured place, and every H within 0.43 Å. A measured place of H is often rough, above all where it was found with X-rays, which hardly see H and put it too near the atom that it is bonded to.", "Measured: volume 8.79 Å³/atom (93 K, diffraction)."], "notes_on_the_results": {"notes": ["DFT reaches this structure both by itself and after a learned potential has taken the relaxation's first steps. No distortion of lower symmetry was looked for, except any that an order of spins or orbitals brings, so the crystal may be unstable against one.", "Its volume ends 7% smaller and its cell's a ends 8% shorter than in the measured structure from which it began. The calculation leaves out thermal and zero-point expansion.", "The strongest bonds, judged by their lengths, form separate C₂H₆N₆ groups, and the shortest contact between those is H–N at 1.78 Å. Between atoms other than H it is N–N at 2.81 Å.", "No moments survive from a start with parallel spins.", "The band gap is indirect, from a point near k = (0.2, 0, 0.13) to the zone-boundary point k = (0.5, 0.5, 0). The least direct gap lies at the zone-boundary point k = (0.5, 0, 0). Here k is in the reciprocal axes of the conventional cell."]}, "run_times": {"relaxation_and_ground_state": ["The learned potential PET-MAD, first guess at the structure, which DFT may not use (56 atoms): 34 s on 4 vCPUs (AMD EPYC).", "r²SCAN+rVV10 single point, 2 runs (56 atoms, 20 k-points, spin-polarised): 6 s each on 16 vCPUs (AMD EPYC).", "r²SCAN+rVV10 relaxation, 5 runs (56 atoms): from 4 s (20 k-points, 2 steps) to 48 s (20 k-points, 19 steps) on 16 vCPUs, summing to 1.9 min.", "r²SCAN+rVV10 single point with band energies, 3 runs (56 atoms, 20 k-points): from 9 s (bands at 8 k-points) to 30 s (bands at 49 k-points) on 16 vCPUs (Intel Xeon), summing to 65 s.", "Together these used 53 vCPU-minutes."]}}